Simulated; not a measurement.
{"formula": "TbTl", "space_group": "Pm-3m", "property": "Bader charges", "method": {"name": "r²SCAN, with Bader's analysis of the density", "program": "our DFT code", "known_error": "In our tests on ten compounds of lanthanides with 4f in the core, our DFT code's charge on the lanthanide was 0.03 to 0.08 e higher than VASP's, and no other element's differed by more."}, "notes": ["A Bader charge is not an oxidation state: in a salt it's usually smaller, and in an alloy it also counts how the atoms share the space.", "Our own script averages the atoms' charges, and gives any maximum of the density on a bond between two like atoms of a non-metal or metalloid to those atoms.", "Electrons between the atoms, as in an electride, count as an atom's unless the density has a maximum there.", "The values leave out spin–orbit coupling.", "The remaining notes are on the crystal's structure and ground state.", "A real form can lie above another if it is made at high pressure or temperature. DFT can also misrank two forms, as r²SCAN puts rutile above anatase, and hcp Co above bcc.", "Tb is calculated as trivalent, with its 4f electrons held in the core, so their moment and levels are left out. Its PAW file is pslibrary's, regenerated with an added f projector that was set by agreement with VASP.", "The ground state's values with spin–orbit coupling are our DFT code's without it, plus the changes that VASP finds in r²SCAN, since our DFT code can't add it with our PAW files that hold 4f electrons in the core."], "structure": {"cell": {"a": 3.78}, "sites": [["Tb", "1a", 0, 0, 0], ["Tl", "1b", 0.5, 0.5, 0.5]], "relaxed_in": "r²SCAN", "starting_structure": "a measured one from the Crystallography Open Database"}, "values": {"mean_charges_e": {"Tb": 1.33, "Tl": -1.33}, "mean_basin_volumes_Å3": {"Tb": 20.3, "Tl": 33.7}}, "ground_state": {"method": "r²SCAN", "program": "our DFT code", "energy_above_hull_meV_per_atom": 13, "magnetic_order_without_4f_moments": "none"}, "notes_on_the_results": {"notes": ["The remaining notes are on the crystal's structure and ground state.", "The crystal lies 13 meV per atom above another structure of this formula, one built by analogy with a form of TbGa, in space group Cmcm."]}, "run_times": {"this_property": ["Our DFT code, r²SCAN single point with Bader charges (2 atoms, 4,000 k-points): 5 s on 4 vCPUs (AMD EPYC)."]}}